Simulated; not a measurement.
{"series": "The ions of TiX, in the gas", "what_changes": "the ligand X", "about": "These values are gathered from the members' own records, and the series may have further members that aren't given here. A pair of members is compared in the methods that have both. The methods disagree on it if two put it in opposite orders, each by more than any stated margin, and it's otherwise too close to tell if one is within that margin. Signs are counted likewise. A percentage is null where the mean size is within the margin. Agreement between methods doesn't show that they're right.", "quantities": [{"quantity": "the vertical ionisation energy, in eV", "methods_and_checks": ["Single points in PySCF, in a triple-zeta basis with diffuse functions (quadruple zeta for CCSD(T)), on ωB97X-D3(BJ) structures, with a shared spin–orbit shift and, unless the value is vertical, zero-point energy. A member may never have been made. The check that follows covers only the members that are marked as within it. On 24 measured vertical ionisation energies of transition metals' compounds (d⁰ and d¹⁰ halides and oxides, metallocenes and two carbonyls), ωB97M-V is off by a mean of 0.22 eV (2.3%), which passes the limit of 5% that was set beforehand, as do its trends."], "members": [{"member": "TiCp (X = Cp)", "note": "The doublet of TiCp lies too close to its quartet to be sure of its spin.", "ωB97M-V": 5.48, "PBE0-D3(BJ)": 5.58, "r²SCAN-D4": 5.6, "B2GP-PLYP-D3(BJ)": 5.58, "CCSD(T)": 5.68}, {"member": "Ti(C5Me5) (X = C5Me5, pentamethylcyclopentadienyl)", "note": "The doublet of Ti(C5Me5) lies too close to its quartet to be sure of its spin.", "ωB97M-V": 5.12, "PBE0-D3(BJ)": 5.18, "r²SCAN-D4": 5.16, "B2GP-PLYP-D3(BJ)": 5.22}, {"member": "TiH (X = H)", "ωB97M-V": 6.52, "PBE0-D3(BJ)": 6.71, "r²SCAN-D4": 6.87, "B2GP-PLYP-D3(BJ)": 6.53, "CCSD(T)": 6.57}, {"member": "TiMe (X = Me)", "ωB97M-V": 6.29, "PBE0-D3(BJ)": 6.48, "r²SCAN-D4": 6.63, "B2GP-PLYP-D3(BJ)": 6.33, "CCSD(T)": 6.4}, {"member": "TiEt (X = Et)", "ωB97M-V": 6.18, "PBE0-D3(BJ)": 6.35, "r²SCAN-D4": 6.48, "B2GP-PLYP-D3(BJ)": 6.22, "CCSD(T)": 6.29}, {"member": "TiF (X = F)", "note": "It's within the check.", "ωB97M-V": 6.87, "PBE0-D3(BJ)": 7.07, "r²SCAN-D4": 7.19, "B2GP-PLYP-D3(BJ)": 6.93, "CCSD(T)": 6.96}, {"member": "TiCl (X = Cl)", "note": "It's within the check.", "ωB97M-V": 6.96, "PBE0-D3(BJ)": 7.12, "r²SCAN-D4": 7.24, "B2GP-PLYP-D3(BJ)": 7.0, "CCSD(T)": 7.05}, {"member": "TiBr (X = Br)", "note": "It's within the check.", "ωB97M-V": 6.95, "PBE0-D3(BJ)": 7.08, "r²SCAN-D4": 7.2, "B2GP-PLYP-D3(BJ)": 6.96, "CCSD(T)": 7.02}, {"member": "TiI (X = I)", "note": "It's within the check. In r²SCAN-D4, TiI⁺ at the neutral's structure slid away from the electronic state that it started in.", "ωB97M-V": 6.87, "PBE0-D3(BJ)": 6.98, "r²SCAN-D4": 6.96, "B2GP-PLYP-D3(BJ)": 6.85, "CCSD(T)": 6.91}, {"member": "Ti(NH2) (X = NH2, amido)", "ωB97M-V": 6.18, "PBE0-D3(BJ)": 6.33, "r²SCAN-D4": 6.42, "B2GP-PLYP-D3(BJ)": 6.23, "CCSD(T)": 6.3}, {"member": "Ti(NMe2) (X = NMe2, dimethylamido)", "note": "In r²SCAN-D4, Ti(NMe2)⁺ at the neutral's structure slid away from the electronic state that it started in. The doublet of Ti(NMe2) lies too close to its quartet to be sure of its spin.", "ωB97M-V": 5.96, "PBE0-D3(BJ)": 6.09, "r²SCAN-D4": 6.06, "B2GP-PLYP-D3(BJ)": 6.0, "CCSD(T)": 6.1}, {"member": "Ti(NEtMe) (X = NEtMe, ethylmethylamido)", "note": "The doublet of Ti(NEtMe) lies too close to its quartet to be sure of its spin.", "ωB97M-V": 5.82, "PBE0-D3(BJ)": 5.94, "r²SCAN-D4": 5.98, "B2GP-PLYP-D3(BJ)": 5.86, "CCSD(T)": 5.96}, {"member": "Ti(NEt2) (X = NEt2, diethylamido)", "note": "The lowest state of Ti(NEt2)⁺ at the neutral's structure differs from the neutral's by more than one electron's orbital, so a spectrum's first strong band may be another's. The doublet of Ti(NEt2) lies too close to its quartet to be sure of its spin. Its own record has more doubts.", "ωB97M-V": 5.63, "PBE0-D3(BJ)": 5.76, "r²SCAN-D4": 5.84, "B2GP-PLYP-D3(BJ)": 5.67, "CCSD(T)": 5.77}, {"member": "Ti(OH) (X = OH, hydroxo)", "note": "The doublet of Ti(OH) lies too close to its quartet to be sure of its spin.", "ωB97M-V": 6.43, "PBE0-D3(BJ)": 6.6, "r²SCAN-D4": 6.63, "B2GP-PLYP-D3(BJ)": 6.49, "CCSD(T)": 6.55}, {"member": "Ti(OMe) (X = OMe, methoxo)", "note": "The methods disagree on the spin of Ti(OMe): the doublet is lower in ωB97M-V, by up to 0.06 eV. The relaxed Ti(OMe) is taken as the quartet in every method.", "ωB97M-V": 6.19, "PBE0-D3(BJ)": 6.27, "r²SCAN-D4": 6.2, "B2GP-PLYP-D3(BJ)": 6.16, "CCSD(T)": 6.38}, {"member": "Ti(OEt) (X = OEt, ethoxo)", "note": "The methods disagree on the spin of Ti(OEt): the doublet is lower in ωB97M-V, by up to 0.07 eV. The relaxed Ti(OEt) is taken as the quartet in every method.", "ωB97M-V": 6.15, "PBE0-D3(BJ)": 6.23, "r²SCAN-D4": 6.15, "B2GP-PLYP-D3(BJ)": 6.14, "CCSD(T)": 6.15}, {"member": "Ti(OiPr) (X = OiPr, isopropoxo)", "note": "The methods disagree on the spin of Ti(OiPr): the doublet is lower in ωB97M-V, by up to 0.08 eV. The relaxed Ti(OiPr) is taken as the quartet in every method.", "ωB97M-V": 6.14, "PBE0-D3(BJ)": 6.22, "r²SCAN-D4": 6.14, "B2GP-PLYP-D3(BJ)": 6.19, "CCSD(T)": 6.17}, {"member": "Ti(OtBu) (X = OtBu, tert-butoxo)", "note": "The methods disagree on the spin of Ti(OtBu): the quartet is lower in PBE0-D3(BJ) and r²SCAN-D4, by up to 0.25 eV. The relaxed Ti(OtBu) is taken as the doublet in every method. In the reference determinant of CCSD(T), Ti(OtBu) is a mixture of spins (⟨S²⟩ is 1.27, against 0.75 for a pure doublet), which makes CCSD(T) and B2GP-PLYP-D3(BJ) less sure.", "ωB97M-V": 6.0, "PBE0-D3(BJ)": 5.78, "r²SCAN-D4": 5.63, "B2GP-PLYP-D3(BJ)": 5.85, "CCSD(T)": 6.06}, {"member": "Ti(SH) (X = SH, sulfanyl)", "note": "The lowest state of Ti(SH)⁺ at the neutral's structure differs from the neutral's by more than one electron's orbital, so a spectrum's first strong band may be another's.", "ωB97M-V": 6.63, "PBE0-D3(BJ)": 6.76, "r²SCAN-D4": 6.85, "B2GP-PLYP-D3(BJ)": 6.65, "CCSD(T)": 6.71}], "agreement": {"margin": 0.05, "all methods": {"on_each_member's_sign": {"agree": 19, "disagree": 0}, "on_each_pair's_order": {"agree": 148, "disagree": 4, "too_close_to_tell": 19}}, "PBE0-D3(BJ) against ωB97M-V": {"on_each_member's_sign": {"agree": 19, "disagree": 0}, "on_each_pair's_order": {"agree": 153, "disagree": 1, "too_close_to_tell": 17}, "mean_difference": 0.114, "mean_absolute_difference_as_percent_of_the_mean_size": 2.2, "mean_absolute_difference_in_changes_between_members_as_percent_of_their_mean_size": 14.0}, "r²SCAN-D4 against ωB97M-V": {"on_each_member's_sign": {"agree": 19, "disagree": 0}, "on_each_pair's_order": {"agree": 151, "disagree": 2, "too_close_to_tell": 18}, "mean_difference": 0.151, "mean_absolute_difference_as_percent_of_the_mean_size": 3.0, "mean_absolute_difference_in_changes_between_members_as_percent_of_their_mean_size": 31.4}, "B2GP-PLYP-D3(BJ) against ωB97M-V": {"on_each_member's_sign": {"agree": 19, "disagree": 0}, "on_each_pair's_order": {"agree": 155, "disagree": 0, "too_close_to_tell": 16}, "mean_difference": 0.0258, "mean_absolute_difference_as_percent_of_the_mean_size": 0.8, "mean_absolute_difference_in_changes_between_members_as_percent_of_their_mean_size": 9.4}, "CCSD(T) against ωB97M-V": {"on_each_member's_sign": {"agree": 18, "disagree": 0}, "on_each_pair's_order": {"agree": 137, "disagree": 0, "too_close_to_tell": 16}, "mean_difference": 0.0989, "mean_absolute_difference_as_percent_of_the_mean_size": 1.6, "mean_absolute_difference_in_changes_between_members_as_percent_of_their_mean_size": 12.0}}}, {"quantity": "the adiabatic ionisation energy, in eV", "methods_and_checks": ["Single points in PySCF, in a triple-zeta basis with diffuse functions (quadruple zeta for CCSD(T)), on ωB97X-D3(BJ) structures, with a shared spin–orbit shift and, unless the value is vertical, zero-point energy. A member may never have been made. Each ion has the lowest form that any start reached. Other isomers weren't searched for, and may lie lower. The check that follows covers only the members that are marked as within it. On 23 measured adiabatic ionisation energies of transition metals' compounds (small oxides, carbonyls, Cp compounds and three monofluorides), ωB97M-V is off by a mean of 0.22 eV (2.9%), which passes the limit of 5% that was set beforehand, as do its trends."], "members": [{"member": "TiCp (X = Cp)", "note": "The doublet of TiCp lies too close to its quartet to be sure of its spin.", "ωB97M-V": 5.41, "PBE0-D3(BJ)": 5.5, "r²SCAN-D4": 5.53, "B2GP-PLYP-D3(BJ)": 5.52, "CCSD(T)": 5.58}, {"member": "Ti(C5Me5) (X = C5Me5, pentamethylcyclopentadienyl)", "note": "The doublet of Ti(C5Me5) lies too close to its quartet to be sure of its spin.", "ωB97M-V": 5.07, "PBE0-D3(BJ)": 5.11, "r²SCAN-D4": 5.11, "B2GP-PLYP-D3(BJ)": 5.17}, {"member": "TiH (X = H)", "ωB97M-V": 6.5, "PBE0-D3(BJ)": 6.7, "r²SCAN-D4": 6.85, "B2GP-PLYP-D3(BJ)": 6.52, "CCSD(T)": 6.56}, {"member": "TiMe (X = Me)", "ωB97M-V": 6.26, "PBE0-D3(BJ)": 6.44, "r²SCAN-D4": 6.59, "B2GP-PLYP-D3(BJ)": 6.31, "CCSD(T)": 6.38}, {"member": "TiEt (X = Et)", "note": "TiEt⁺ has 1 new Ti–C contact at a bonding distance (2.41 Å) and 1 new Ti–H contact at a bonding distance (2.01 Å). So this value isn't comparable with an intact ion's.", "ωB97M-V": 5.86, "PBE0-D3(BJ)": 6.01, "r²SCAN-D4": 6.1, "B2GP-PLYP-D3(BJ)": 5.94, "CCSD(T)": 5.97}, {"member": "TiF (X = F)", "ωB97M-V": 6.82, "PBE0-D3(BJ)": 7.0, "r²SCAN-D4": 7.13, "B2GP-PLYP-D3(BJ)": 6.89, "CCSD(T)": 6.93}, {"member": "TiCl (X = Cl)", "ωB97M-V": 6.91, "PBE0-D3(BJ)": 7.06, "r²SCAN-D4": 7.18, "B2GP-PLYP-D3(BJ)": 6.96, "CCSD(T)": 7.0}, {"member": "TiBr (X = Br)", "note": "In r²SCAN-D4, TiBr⁺ slid away from the electronic state that it started in.", "ωB97M-V": 6.9, "PBE0-D3(BJ)": 7.03, "r²SCAN-D4": 7.04, "B2GP-PLYP-D3(BJ)": 6.93, "CCSD(T)": 6.98}, {"member": "TiI (X = I)", "ωB97M-V": 6.82, "PBE0-D3(BJ)": 6.86, "r²SCAN-D4": 6.9, "B2GP-PLYP-D3(BJ)": 6.75, "CCSD(T)": 6.75}, {"member": "Ti(NH2) (X = NH2, amido)", "ωB97M-V": 6.16, "PBE0-D3(BJ)": 6.3, "r²SCAN-D4": 6.4, "B2GP-PLYP-D3(BJ)": 6.22, "CCSD(T)": 6.29}, {"member": "Ti(NMe2) (X = NMe2, dimethylamido)", "note": "The doublet of Ti(NMe2) lies too close to its quartet to be sure of its spin. In B2GP-PLYP-D3(BJ), Ti(NMe2)⁺ slid away from the electronic state that it started in.", "ωB97M-V": 5.81, "PBE0-D3(BJ)": 5.89, "r²SCAN-D4": 5.86, "B2GP-PLYP-D3(BJ)": 5.89, "CCSD(T)": 5.91}, {"member": "Ti(NEtMe) (X = NEtMe, ethylmethylamido)", "note": "Ti(NEtMe)⁺ has 1 new Ti–C contact at a bonding distance (2.37 Å). So this value isn't comparable with an intact ion's. The doublet of Ti(NEtMe) lies too close to its quartet to be sure of its spin.", "ωB97M-V": 5.55, "PBE0-D3(BJ)": 5.64, "r²SCAN-D4": 5.69, "B2GP-PLYP-D3(BJ)": 5.59, "CCSD(T)": 5.61}, {"member": "Ti(NEt2) (X = NEt2, diethylamido)", "note": "Ti(NEt2)⁺ has 2 new Ti–C contacts at a bonding distance (2.61 Å). So this value isn't comparable with an intact ion's. The doublet of Ti(NEt2) lies too close to its quartet to be sure of its spin. In B2GP-PLYP-D3(BJ), Ti(NEt2) slid away from the electronic state that it started in.", "ωB97M-V": 5.46, "PBE0-D3(BJ)": 5.54, "r²SCAN-D4": 5.6, "B2GP-PLYP-D3(BJ)": 5.49, "CCSD(T)": 5.53}, {"member": "Ti(OH) (X = OH, hydroxo)", "note": "The doublet of Ti(OH) lies too close to its quartet to be sure of its spin. In PBE0-D3(BJ) and r²SCAN-D4, Ti(OH)⁺ slid away from the electronic state that it started in.", "ωB97M-V": 6.35, "PBE0-D3(BJ)": 6.44, "r²SCAN-D4": 6.43, "B2GP-PLYP-D3(BJ)": 6.43, "CCSD(T)": 6.48}, {"member": "Ti(OMe) (X = OMe, methoxo)", "note": "The methods disagree on the spin of Ti(OMe): the doublet is lower in ωB97M-V, by up to 0.06 eV. The relaxed Ti(OMe) is taken as the quartet in every method.", "ωB97M-V": 6.04, "PBE0-D3(BJ)": 6.11, "r²SCAN-D4": 6.04, "B2GP-PLYP-D3(BJ)": 5.98, "CCSD(T)": 6.0}, {"member": "Ti(OEt) (X = OEt, ethoxo)", "note": "The methods disagree on the spin of Ti(OEt): the doublet is lower in ωB97M-V, by up to 0.07 eV. The relaxed Ti(OEt) is taken as the quartet in every method.", "ωB97M-V": 5.97, "PBE0-D3(BJ)": 6.03, "r²SCAN-D4": 5.95, "B2GP-PLYP-D3(BJ)": 5.89, "CCSD(T)": 5.92}, {"member": "Ti(OiPr) (X = OiPr, isopropoxo)", "note": "The methods disagree on the spin of Ti(OiPr): the doublet is lower in ωB97M-V, by up to 0.08 eV. The relaxed Ti(OiPr) is taken as the quartet in every method.", "ωB97M-V": 5.92, "PBE0-D3(BJ)": 5.96, "r²SCAN-D4": 5.89, "B2GP-PLYP-D3(BJ)": 5.83, "CCSD(T)": 5.86}, {"member": "Ti(OtBu) (X = OtBu, tert-butoxo)", "note": "The methods disagree on the spin of Ti(OtBu): the quartet is lower in PBE0-D3(BJ) and r²SCAN-D4, by up to 0.25 eV. The relaxed Ti(OtBu) is taken as the doublet in every method. In the reference determinant of CCSD(T), Ti(OtBu) is a mixture of spins (⟨S²⟩ is 1.27, against 0.75 for a pure doublet), which makes CCSD(T) and B2GP-PLYP-D3(BJ) less sure.", "ωB97M-V": 5.95, "PBE0-D3(BJ)": 5.72, "r²SCAN-D4": 5.56, "B2GP-PLYP-D3(BJ)": 5.77, "CCSD(T)": 5.98}, {"member": "Ti(SH) (X = SH, sulfanyl)", "ωB97M-V": 6.6, "PBE0-D3(BJ)": 6.72, "r²SCAN-D4": 6.81, "B2GP-PLYP-D3(BJ)": 6.63, "CCSD(T)": 6.68}], "agreement": {"margin": 0.05, "all methods": {"on_each_member's_sign": {"agree": 19, "disagree": 0}, "on_each_pair's_order": {"agree": 146, "disagree": 11, "too_close_to_tell": 14}}, "PBE0-D3(BJ) against ωB97M-V": {"on_each_member's_sign": {"agree": 19, "disagree": 0}, "on_each_pair's_order": {"agree": 157, "disagree": 2, "too_close_to_tell": 12}, "mean_difference": 0.0895, "mean_absolute_difference_as_percent_of_the_mean_size": 1.9, "mean_absolute_difference_in_changes_between_members_as_percent_of_their_mean_size": 14.0}, "r²SCAN-D4 against ωB97M-V": {"on_each_member's_sign": {"agree": 19, "disagree": 0}, "on_each_pair's_order": {"agree": 149, "disagree": 8, "too_close_to_tell": 14}, "mean_difference": 0.121, "mean_absolute_difference_as_percent_of_the_mean_size": 2.7, "mean_absolute_difference_in_changes_between_members_as_percent_of_their_mean_size": 29.1}, "B2GP-PLYP-D3(BJ) against ωB97M-V": {"on_each_member's_sign": {"agree": 19, "disagree": 0}, "on_each_pair's_order": {"agree": 156, "disagree": 4, "too_close_to_tell": 11}, "mean_difference": 0.0184, "mean_absolute_difference_as_percent_of_the_mean_size": 1.1, "mean_absolute_difference_in_changes_between_members_as_percent_of_their_mean_size": 13.3}, "CCSD(T) against ωB97M-V": {"on_each_member's_sign": {"agree": 18, "disagree": 0}, "on_each_pair's_order": {"agree": 137, "disagree": 1, "too_close_to_tell": 15}, "mean_difference": 0.0622, "mean_absolute_difference_as_percent_of_the_mean_size": 1.4, "mean_absolute_difference_in_changes_between_members_as_percent_of_their_mean_size": 14.0}}}, {"quantity": "the adiabatic electron affinity, in eV", "methods_and_checks": ["Single points in PySCF, in a triple-zeta basis with diffuse functions (quadruple zeta for CCSD(T)), on ωB97X-D3(BJ) structures, with a shared spin–orbit shift and, unless the value is vertical, zero-point energy. A member may never have been made. Each ion has the lowest form that any start reached. Other isomers weren't searched for, and may lie lower. The check that follows covers only the members that are marked as within it. On 36 measured adiabatic electron affinities of transition metals' compounds (mostly oxides and carbonyls, with only two halides), ωB97M-V is off by a mean of 0.20 eV (9.8%), which passes the limit of 12% that was set beforehand, as do its trends."], "members": [{"member": "TiCp (X = Cp)", "note": "The methods disagree on the spin of TiCp⁻: the quintet is lower in PBE0-D3(BJ) and r²SCAN-D4, by up to 0.15 eV. The relaxed TiCp⁻ is taken as the triplet in every method. The doublet of TiCp lies too close to its quartet to be sure of its spin. Its own record has more doubts.", "ωB97M-V": 0.54, "PBE0-D3(BJ)": 0.33, "r²SCAN-D4": 0.38, "B2GP-PLYP-D3(BJ)": 0.44, "CCSD(T)": 0.59}, {"member": "Ti(C5Me5) (X = C5Me5, pentamethylcyclopentadienyl)", "note": "The methods disagree on the spin of Ti(C5Me5)⁻: the quintet is lower in r²SCAN-D4, by up to 0.09 eV. The relaxed Ti(C5Me5)⁻ is taken as the triplet in every method. The doublet of Ti(C5Me5) lies too close to its quartet to be sure of its spin.", "ωB97M-V": 0.56, "PBE0-D3(BJ)": 0.34, "r²SCAN-D4": 0.32, "B2GP-PLYP-D3(BJ)": 0.45}, {"member": "TiH (X = H)", "note": "It's within the check.", "ωB97M-V": 0.67, "PBE0-D3(BJ)": 0.57, "r²SCAN-D4": 0.54, "B2GP-PLYP-D3(BJ)": 0.63, "CCSD(T)": 0.83}, {"member": "TiMe (X = Me)", "ωB97M-V": 0.74, "PBE0-D3(BJ)": 0.59, "r²SCAN-D4": 0.54, "B2GP-PLYP-D3(BJ)": 0.7, "CCSD(T)": 0.9}, {"member": "TiEt (X = Et)", "ωB97M-V": 0.76, "PBE0-D3(BJ)": 0.58, "r²SCAN-D4": 0.53, "B2GP-PLYP-D3(BJ)": 0.69, "CCSD(T)": 0.89}, {"member": "TiF (X = F)", "ωB97M-V": 0.97, "PBE0-D3(BJ)": 0.8, "r²SCAN-D4": 0.72, "B2GP-PLYP-D3(BJ)": 0.91, "CCSD(T)": 1.08}, {"member": "TiCl (X = Cl)", "ωB97M-V": 1.16, "PBE0-D3(BJ)": 0.98, "r²SCAN-D4": 0.88, "B2GP-PLYP-D3(BJ)": 1.13, "CCSD(T)": 1.29}, {"member": "TiBr (X = Br)", "ωB97M-V": 1.23, "PBE0-D3(BJ)": 1.03, "r²SCAN-D4": 0.93, "B2GP-PLYP-D3(BJ)": 1.2, "CCSD(T)": 1.36}, {"member": "TiI (X = I)", "ωB97M-V": 1.31, "PBE0-D3(BJ)": 1.11, "r²SCAN-D4": 1.01, "B2GP-PLYP-D3(BJ)": 1.28, "CCSD(T)": 1.45}, {"member": "Ti(NH2) (X = NH2, amido)", "ωB97M-V": 0.73, "PBE0-D3(BJ)": 0.56, "r²SCAN-D4": 0.48, "B2GP-PLYP-D3(BJ)": 0.68, "CCSD(T)": 0.86}, {"member": "Ti(NMe2) (X = NMe2, dimethylamido)", "note": "The doublet of Ti(NMe2) lies too close to its quartet to be sure of its spin.", "ωB97M-V": 0.77, "PBE0-D3(BJ)": 0.57, "r²SCAN-D4": 0.48, "B2GP-PLYP-D3(BJ)": 0.68, "CCSD(T)": 0.87}, {"member": "Ti(NEtMe) (X = NEtMe, ethylmethylamido)", "note": "The doublet of Ti(NEtMe) lies too close to its quartet to be sure of its spin.", "ωB97M-V": 0.76, "PBE0-D3(BJ)": 0.55, "r²SCAN-D4": 0.46, "B2GP-PLYP-D3(BJ)": 0.67, "CCSD(T)": 0.85}, {"member": "Ti(NEt2) (X = NEt2, diethylamido)", "note": "The doublet of Ti(NEt2) lies too close to its quartet to be sure of its spin. In B2GP-PLYP-D3(BJ), Ti(NEt2) slid away from the electronic state that it started in.", "ωB97M-V": 0.74, "PBE0-D3(BJ)": 0.52, "r²SCAN-D4": 0.41, "B2GP-PLYP-D3(BJ)": 0.66, "CCSD(T)": 0.83}, {"member": "Ti(OH) (X = OH, hydroxo)", "note": "The doublet of Ti(OH) lies too close to its quartet to be sure of its spin.", "ωB97M-V": 0.8, "PBE0-D3(BJ)": 0.64, "r²SCAN-D4": 0.58, "B2GP-PLYP-D3(BJ)": 0.74, "CCSD(T)": 0.92}, {"member": "Ti(OMe) (X = OMe, methoxo)", "note": "The methods disagree on the spin of Ti(OMe): the doublet is lower in ωB97M-V, by up to 0.06 eV. The relaxed Ti(OMe) is taken as the quartet in every method.", "ωB97M-V": 0.77, "PBE0-D3(BJ)": 0.61, "r²SCAN-D4": 0.56, "B2GP-PLYP-D3(BJ)": 0.71, "CCSD(T)": 0.88}, {"member": "Ti(OEt) (X = OEt, ethoxo)", "note": "The methods disagree on the spin of Ti(OEt): the doublet is lower in ωB97M-V, by up to 0.07 eV. The relaxed Ti(OEt) is taken as the quartet in every method.", "ωB97M-V": 0.78, "PBE0-D3(BJ)": 0.61, "r²SCAN-D4": 0.56, "B2GP-PLYP-D3(BJ)": 0.72, "CCSD(T)": 0.9}, {"member": "Ti(OiPr) (X = OiPr, isopropoxo)", "note": "The methods disagree on the spin of Ti(OiPr): the doublet is lower in ωB97M-V, by up to 0.08 eV. The relaxed Ti(OiPr) is taken as the quartet in every method.", "ωB97M-V": 0.8, "PBE0-D3(BJ)": 0.62, "r²SCAN-D4": 0.57, "B2GP-PLYP-D3(BJ)": 0.72, "CCSD(T)": 0.91}, {"member": "Ti(OtBu) (X = OtBu, tert-butoxo)", "note": "The methods disagree on the spin of Ti(OtBu): the quartet is lower in PBE0-D3(BJ) and r²SCAN-D4, by up to 0.25 eV. The relaxed Ti(OtBu) is taken as the doublet in every method. In r²SCAN-D4 the adiabatic affinity is above the vertical detachment energy, by up to 0.18 eV in electronic energy, which a method's own lowest structures and states couldn't give. These are single points on ωB97X-D3(BJ)'s, so at least one of the two values is poor there. Its own record has more doubts.", "ωB97M-V": 0.73, "PBE0-D3(BJ)": 0.81, "r²SCAN-D4": 0.85, "B2GP-PLYP-D3(BJ)": 0.73, "CCSD(T)": 0.75}, {"member": "Ti(SH) (X = SH, sulfanyl)", "ωB97M-V": 1.09, "PBE0-D3(BJ)": 0.9, "r²SCAN-D4": 0.81, "B2GP-PLYP-D3(BJ)": 1.06, "CCSD(T)": 1.23}], "agreement": {"margin": 0.05, "all methods": {"on_each_member's_sign": {"agree": 19, "disagree": 0}, "on_each_pair's_order": {"agree": 102, "disagree": 16, "too_close_to_tell": 53}}, "PBE0-D3(BJ) against ωB97M-V": {"on_each_member's_sign": {"agree": 19, "disagree": 0}, "on_each_pair's_order": {"agree": 108, "disagree": 2, "too_close_to_tell": 61}, "mean_difference": -0.168, "mean_absolute_difference_as_percent_of_the_mean_size": 21.1, "mean_absolute_difference_in_changes_between_members_as_percent_of_their_mean_size": 24.7}, "r²SCAN-D4 against ωB97M-V": {"on_each_member's_sign": {"agree": 19, "disagree": 0}, "on_each_pair's_order": {"agree": 104, "disagree": 7, "too_close_to_tell": 60}, "mean_difference": -0.226, "mean_absolute_difference_as_percent_of_the_mean_size": 28.5, "mean_absolute_difference_in_changes_between_members_as_percent_of_their_mean_size": 40.3}, "B2GP-PLYP-D3(BJ) against ωB97M-V": {"on_each_member's_sign": {"agree": 19, "disagree": 0}, "on_each_pair's_order": {"agree": 114, "disagree": 0, "too_close_to_tell": 57}, "mean_difference": -0.0584, "mean_absolute_difference_as_percent_of_the_mean_size": 7.0, "mean_absolute_difference_in_changes_between_members_as_percent_of_their_mean_size": 14.6}, "CCSD(T) against ωB97M-V": {"on_each_member's_sign": {"agree": 18, "disagree": 0}, "on_each_pair's_order": {"agree": 97, "disagree": 1, "too_close_to_tell": 55}, "mean_difference": 0.113, "mean_absolute_difference_as_percent_of_the_mean_size": 13.3, "mean_absolute_difference_in_changes_between_members_as_percent_of_their_mean_size": 17.2}}}, {"quantity": "the peak of the total cross section for ionisation by electrons, in Å²", "methods_and_checks": ["The binary-encounter-Bethe (BEB) model, on PySCF's Hartree–Fock orbitals with its threshold moved to DFT's ionisation energy, or on G₀W₀'s levels from ωB97X-D3(BJ). Both have core potentials beyond Ne. On 1 measured peak cross section of a transition metal's compound, BEB on Hartree–Fock's levels is off by 0.30 Å² (2.0%), but that is too few to judge."], "members": [{"member": "TiCp (X = Cp)", "note": "The doublet of TiCp lies too close to its quartet to be sure of its spin.", "BEB on Hartree–Fock's levels": 15.2, "BEB on G₀W₀'s levels": 16.9}, {"member": "Ti(C5Me5) (X = C5Me5, pentamethylcyclopentadienyl)", "note": "The doublet of Ti(C5Me5) lies too close to its quartet to be sure of its spin.", "BEB on Hartree–Fock's levels": 28.2, "BEB on G₀W₀'s levels": 32.1}, {"member": "TiH (X = H)", "BEB on Hartree–Fock's levels": 5.54, "BEB on G₀W₀'s levels": 6.07}, {"member": "TiMe (X = Me)", "BEB on Hartree–Fock's levels": 8.1, "BEB on G₀W₀'s levels": 9.19}, {"member": "TiEt (X = Et)", "BEB on Hartree–Fock's levels": 10.8, "BEB on G₀W₀'s levels": 12.3}, {"member": "TiF (X = F)", "BEB on Hartree–Fock's levels": 5.04, "BEB on G₀W₀'s levels": 6.03}, {"member": "TiCl (X = Cl)", "BEB on Hartree–Fock's levels": 7.6, "BEB on G₀W₀'s levels": 8.77}, {"member": "TiBr (X = Br)", "BEB on Hartree–Fock's levels": 8.68, "BEB on G₀W₀'s levels": 9.74}, {"member": "TiI (X = I)", "BEB on Hartree–Fock's levels": 10.2, "BEB on G₀W₀'s levels": 11.1}, {"member": "Ti(NH2) (X = NH2, amido)", "BEB on Hartree–Fock's levels": 7.49, "BEB on G₀W₀'s levels": 8.58}, {"member": "Ti(NMe2) (X = NMe2, dimethylamido)", "note": "The doublet of Ti(NMe2) lies too close to its quartet to be sure of its spin.", "BEB on Hartree–Fock's levels": 12.7, "BEB on G₀W₀'s levels": 14.5}, {"member": "Ti(NEtMe) (X = NEtMe, ethylmethylamido)", "note": "The doublet of Ti(NEtMe) lies too close to its quartet to be sure of its spin.", "BEB on Hartree–Fock's levels": 15.1, "BEB on G₀W₀'s levels": 17.4}, {"member": "Ti(NEt2) (X = NEt2, diethylamido)", "note": "The doublet of Ti(NEt2) lies too close to its quartet to be sure of its spin. In B2GP-PLYP-D3(BJ), Ti(NEt2) slid away from the electronic state that it started in.", "BEB on Hartree–Fock's levels": 18.3, "BEB on G₀W₀'s levels": 20.4}, {"member": "Ti(OH) (X = OH, hydroxo)", "note": "The doublet of Ti(OH) lies too close to its quartet to be sure of its spin.", "BEB on Hartree–Fock's levels": 6.28, "BEB on G₀W₀'s levels": 7.4}, {"member": "Ti(OMe) (X = OMe, methoxo)", "note": "The methods disagree on the spin of Ti(OMe): the doublet is lower in ωB97M-V, by up to 0.06 eV. The relaxed Ti(OMe) is taken as the quartet in every method.", "BEB on Hartree–Fock's levels": 8.93, "BEB on G₀W₀'s levels": 10.4}, {"member": "Ti(OEt) (X = OEt, ethoxo)", "note": "The methods disagree on the spin of Ti(OEt): the doublet is lower in ωB97M-V, by up to 0.07 eV. The relaxed Ti(OEt) is taken as the quartet in every method.", "BEB on Hartree–Fock's levels": 11.9, "BEB on G₀W₀'s levels": 13.3}, {"member": "Ti(OiPr) (X = OiPr, isopropoxo)", "note": "The methods disagree on the spin of Ti(OiPr): the doublet is lower in ωB97M-V, by up to 0.08 eV. The relaxed Ti(OiPr) is taken as the quartet in every method.", "BEB on Hartree–Fock's levels": 13.9, "BEB on G₀W₀'s levels": 16.1}, {"member": "Ti(OtBu) (X = OtBu, tert-butoxo)", "note": "The methods disagree on the spin of Ti(OtBu): the quartet is lower in PBE0-D3(BJ) and r²SCAN-D4, by up to 0.25 eV. The relaxed Ti(OtBu) is taken as the doublet in every method. In the reference determinant of CCSD(T), Ti(OtBu) is a mixture of spins (⟨S²⟩ is 1.27, against 0.75 for a pure doublet), which makes CCSD(T) and B2GP-PLYP-D3(BJ) less sure.", "BEB on Hartree–Fock's levels": 16.1, "BEB on G₀W₀'s levels": 18.6}, {"member": "Ti(SH) (X = SH, sulfanyl)", "BEB on Hartree–Fock's levels": 9.65, "BEB on G₀W₀'s levels": 10.0}], "agreement": {"BEB on G₀W₀'s levels against BEB on Hartree–Fock's levels": {"on_each_member's_sign": {"agree": 19, "disagree": 0}, "on_each_pair's_order": {"agree": 169, "disagree": 2}, "mean_difference": 1.54, "mean_absolute_difference_as_percent_of_the_mean_size": 13.3, "mean_absolute_difference_in_changes_between_members_as_percent_of_their_mean_size": 15.0}}}, {"quantity": "the mean static electronic polarisability, in Å³", "methods_and_checks": ["ωB97M-V without its VV10 term, in PySCF, with all electrons in x2c-TZVPPall and diffuse functions. The polarisability is the electronic part alone, from the dipole in small static fields. The check that follows covers only the members that are marked as within it. On 16 measured polarisabilities (of hydrides, halides, three metallocenes and OsO4), ωB97M-V is off by a mean of 0.31 Å³ (3.6%), which passes the limit of 6% that was set beforehand, as do its trends."], "members": [{"member": "TiCp (X = Cp)", "note": "It has no value, since the dipole didn't change linearly with the field. The doublet of TiCp lies too close to its quartet to be sure of its spin."}, {"member": "Ti(C5Me5) (X = C5Me5, pentamethylcyclopentadienyl)", "note": "The doublet of Ti(C5Me5) lies too close to its quartet to be sure of its spin.", "ωB97M-V": 30.3}, {"member": "TiH (X = H)", "ωB97M-V": 15.3}, {"member": "TiMe (X = Me)", "ωB97M-V": 17.0}, {"member": "TiEt (X = Et)", "ωB97M-V": 18.9}, {"member": "TiF (X = F)", "ωB97M-V": 13.3}, {"member": "TiCl (X = Cl)", "ωB97M-V": 15.5}, {"member": "TiBr (X = Br)", "ωB97M-V": 16.6}, {"member": "TiI (X = I)", "ωB97M-V": 18.4}, {"member": "Ti(NH2) (X = NH2, amido)", "ωB97M-V": 16.2}, {"member": "Ti(NMe2) (X = NMe2, dimethylamido)", "note": "The doublet of Ti(NMe2) lies too close to its quartet to be sure of its spin.", "ωB97M-V": 19.9}, {"member": "Ti(NEtMe) (X = NEtMe, ethylmethylamido)", "note": "The doublet of Ti(NEtMe) lies too close to its quartet to be sure of its spin.", "ωB97M-V": 21.6}, {"member": "Ti(NEt2) (X = NEt2, diethylamido)", "note": "The doublet of Ti(NEt2) lies too close to its quartet to be sure of its spin. In B2GP-PLYP-D3(BJ), Ti(NEt2) slid away from the electronic state that it started in.", "ωB97M-V": 24.4}, {"member": "Ti(OH) (X = OH, hydroxo)", "note": "The doublet of Ti(OH) lies too close to its quartet to be sure of its spin.", "ωB97M-V": 14.9}, {"member": "Ti(OMe) (X = OMe, methoxo)", "note": "The methods disagree on the spin of Ti(OMe): the doublet is lower in ωB97M-V, by up to 0.06 eV. The relaxed Ti(OMe) is taken as the quartet in every method.", "ωB97M-V": 17.5}, {"member": "Ti(OEt) (X = OEt, ethoxo)", "note": "The methods disagree on the spin of Ti(OEt): the doublet is lower in ωB97M-V, by up to 0.07 eV. The relaxed Ti(OEt) is taken as the quartet in every method.", "ωB97M-V": 19.2}, {"member": "Ti(OiPr) (X = OiPr, isopropoxo)", "note": "The methods disagree on the spin of Ti(OiPr): the doublet is lower in ωB97M-V, by up to 0.08 eV. The relaxed Ti(OiPr) is taken as the quartet in every method.", "ωB97M-V": 20.9}, {"member": "Ti(OtBu) (X = OtBu, tert-butoxo)", "note": "The methods disagree on the spin of Ti(OtBu): the quartet is lower in PBE0-D3(BJ) and r²SCAN-D4, by up to 0.25 eV. The relaxed Ti(OtBu) is taken as the doublet in every method. In the reference determinant of CCSD(T), Ti(OtBu) is a mixture of spins (⟨S²⟩ is 1.27, against 0.75 for a pure doublet), which makes CCSD(T) and B2GP-PLYP-D3(BJ) less sure.", "ωB97M-V": 22.1}, {"member": "Ti(SH) (X = SH, sulfanyl)", "note": "It has no value, since the dipole didn't change linearly with the field."}]}]}